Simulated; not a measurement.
{"property": "XPS core-level shifts at a defect", "host": "bulk 2H-WS₂", "formula": "WS2", "space_group": "P6_3/mmc", "defect": "Ti on a site of W", "symbol": "Ti_W(0)", "charge": 0, "series": ["Core-level shifts of Ti in bulk 2H-WS₂", "Core-level shifts of the host's atoms around a guest on a site of W in bulk 2H-WS₂"], "method": "Every value is calculated by DFT, and not measured, in the plane-wave PAW program VASP 6.6.1. The cell has 120 sites, on the measured lattice (Schutte et al., Journal of Solid State Chemistry, 1987, doi:10.1016/0022-4596(87)90057-0), with one mean-value k-point, a cutoff of 320 eV and the PAW files S_GW, Ti_sv and W_sv. The start is the lowest state of this charge in an earlier search of many sites, shapes and spins, in r²SCAN and HSE06. Its relaxation is in the meta-GGA r²SCAN, as a closed shell. That state's bonds, charges and core levels are used to choose at most three atoms, within 5.5 Å of the defect. On that structure, r²SCAN, the screened hybrid HSE06 and the GGA PBEsol give each one's binding energy as the difference of two total energies (ΔSCF), without and with a whole core hole. Its electron leaves the cell, the valence electrons relax, and the atoms and the other core electrons are held. The hole has no spin, and there is no spin–orbit coupling. Such an energy holds a constant of the PAW file, so only its shift is given, from a reference in the same supercell. Our own code aligns each cell with the perfect one by its far atoms' core levels, and takes out the potential of a charged defect's images, as Kumagai and Oba's point charges (Phys. Rev. B 89, 195205) in the crystal's calculated static permittivity. Bader charges are from critic2, with the smooth valence density summed in the whole density's basins, so they can differ from all-electron ones. The warm-ups start from neutral atoms' density, which in a charged cell draws a harmless warning from VASP's mixer (BRMIX).", "definitions": "A positive shift is to a higher binding energy. It's that between two peaks of one sample, with one Fermi level, in the limit of few defects. A defect that moves the Fermi level also moves all the peaks together, which isn't counted. A charged defect's own potential is counted, with no screening by free carriers or by a nearby defect of the other sign. The initial-state part is from the Kohn–Sham core level in the ground state, and the screening part is the rest, which is negative where the electrons screen the hole better than at the reference. The final state is the one that an SCF with a closed shell reached, and there are no satellites, widths or intensities. Few atoms lie beside a dilute defect, so a shift doesn't show that its peak could be seen. A small v is a vacancy.", "lab_check": "This method missed its lab check, whose mark was a mean miss of 25%. On 36 shifts of a host's atom with one or two known bonds changed, r²SCAN's mean miss was 0.63 eV, or 56% of the measured shifts' mean size (59% in HSE06 and 52% in PBEsol). Of the 34 that were measured at 0.3 eV or more, it gave 33 the right sign and 1 almost no shift, but it gave the smaller shift of Si–H in silicon the wrong sign. All are lines of O, C, Si, Ge or As, so no metal's line was checked, and none was measured at a lone defect in a bulk crystal. They are of the same bond at a surface, at an interface or in a film, where its strain, screening and charge differ. Our shift was too large in 13 of the 14 where our defect was charged (mostly O–H), and too small in 15 of the 22 where it was neutral. On 6 shifts between two forms of a guest, mostly in heavily doped or implanted samples, r²SCAN's mean miss was 2.55 eV (89%), with every sign right. Most of that miss is from two shifts in SiO₂ between forms of opposite charge, which it made about 2.5 times too large.", "known_error": "In our tests in r²SCAN, a cell about twice as large moved 35 shifts at 16 charged defects by a mean 0.02 eV (1.5% of their mean size) and at most 0.08, and 12 shifts at 6 neutral ones by a mean 0.04 eV (6%) and at most 0.15, at a deep defect in silicon. A cutoff of 600 eV with harder PAW files for the light elements moved 20 shifts by a mean 0.01 eV (0.7%). Like atoms' core levels in the perfect cells differ by up to 0.04 eV, and mostly by under 0.01, so a shift of under 0.1 eV means little. Searching 61 defects again, with three times the random moves, found a lower state at 7 of their 183 stable charges (4%).", "notes": ["In our tests on a few gas molecules, the frozen core of this PAW file for S made S 2p shifts about 6% larger than all-electron ΔSCF's in PySCF."], "lines": [{"line": "Ti 2p", "atom": "Ti1", "which": "the defect's own Ti", "neighbours_in_r²SCAN": "6 S at 2.40 Å", "Bader_charge_in_r²SCAN_e": 1.59, "against": "the line of Ti_W(-2) in the same crystal", "note": "With the hole the far atoms feel only part of the charge that they do of a hole in the perfect crystal (37% in r²SCAN and 42% in PBEsol). So some charge may have fallen towards that hole, or another final state may lie close by, and this shift is less sure.", "shift_eV": {"r²SCAN": 0.91, "PBEsol": 0.85}, "no_value": {"HSE06": "With the core hole, the far atoms feel about half of the usual charge or less, by a rough test of ours. So unless a filled defect level is only polarised, the valence band may have given the defect much of an electron, leaving a hole spread over the cell, whose energy this cell can't give."}, "agreement_between_methods": "The two methods agree on the sign. They span 0.06 eV, or 7% of their mean size.", "parts_in_r²SCAN_eV": {"initial_state": 1.04, "screening": -0.13}, "alignment_and_images_included_in_r²SCAN_eV": 0.52, "reference_sites_in_r²SCAN": [{"neighbours": "6 S at 2.40 Å", "Bader_charge_e": 1.57}]}, {"line": "S 2p", "atom": "S3", "which": "the S whose bonds the defect changes most, or one of several such, which is on or near a site of its own, 2.4 Å from the nearest part of the defect", "neighbours_in_r²SCAN": "2 W at 2.39 Å and 1 Ti at 2.40 Å", "Bader_charge_in_r²SCAN_e": -0.74, "against": "the line of S in the perfect crystal", "no_value": {"r²SCAN": "With the core hole, the far atoms feel about half of the usual charge or less, by a rough test of ours. So unless a filled defect level is only polarised, the valence band may have given the defect much of an electron, leaving a hole spread over the cell, whose energy this cell can't give."}}, {"line": "W 4f", "atom": "W8", "which": "of the W at and around the defect, the one with the largest initial-state shift, which is on or near a site of its own, 3.2 Å from the nearest part of the defect", "neighbours_in_r²SCAN": "6 S at 2.39 to 2.40 Å", "Bader_charge_in_r²SCAN_e": 1.36, "against": "the line of W in the perfect crystal", "shift_eV": {"r²SCAN": -0.33, "HSE06": -0.29, "PBEsol": -0.32}, "agreement_between_methods": "The three methods agree on the sign. They span 0.04 eV, or 13% of their mean size.", "parts_in_r²SCAN_eV": {"initial_state": -0.24, "screening": -0.09}, "alignment_and_images_included_in_r²SCAN_eV": -0.09, "reference_sites_in_r²SCAN": [{"neighbours": "6 S at 2.40 Å", "Bader_charge_e": 1.36}]}], "structure_in_r²SCAN": {"shape": "One Ti lies on a 6-fold site of W, with 6 S at 2.40 Å.", "largest_force_eV_per_Å": 0.02, "triplet_above_the_closed_shell_at_this_structure_and_k_point_eV": 0.36, "nearest_and_most_shifted_atoms": {"columns": "atom, x, y and z (Å from the defect's middle), Bader charge (e), and initial-state shift (eV; S 2p, Ti 2p and W 4f) from its own site in the perfect crystal, or for one of the defect's own atoms from its reference", "rows": ["Ti1 0.000 0.000 0.000 +1.59 +1.04", "S2 -1.592 0.917 1.544 -0.75 -0.61", "S3 -1.592 0.919 -1.544 -0.74 -0.61", "S4 0.000 -1.840 -1.545 -0.75 -0.61", "S5 0.000 -1.843 1.543 -0.75 -0.61", "S6 1.599 0.923 -1.541 -0.75 -0.61", "S7 1.598 0.921 1.544 -0.74 -0.61", "W8 -1.597 2.740 0.001 +1.36 -0.24", "W9 1.574 -2.757 -0.002 +1.36 -0.23", "W10 -3.175 0.012 0.000 +1.36 -0.23", "W11 -1.574 -2.757 -0.002 +1.36 -0.23", "W12 3.178 0.014 0.001 +1.36 -0.22", "W13 1.604 2.745 0.002 +1.36 -0.23", "S14 -3.141 -1.816 1.558 -0.69 -0.15", "S15 -3.143 -1.815 -1.560 -0.69 -0.15", "S16 0.003 3.632 -1.556 -0.69 -0.16"]}, "references": {"Ti_W(-2)": "One Ti lies on a 6-fold site of W, with 6 S at 2.40 Å."}, "primitive_cell_Å": ["3.1530 0.0000 0.0000", "-1.5765 2.7306 0.0000", "0.0000 0.0000 12.3230"], "supercell_matrix": [[0, -4, 0], [1, 0, 1], [-5, -3, 0]], "nearest_image_Å": 12.6}, "run_times": ["r²SCAN relaxation in VASP, with core levels and a triplet's single point, 2 runs (120 atoms): 602 to 730 s each on 16 vCPUs (AMD EPYC).", "r²SCAN relaxation of the perfect cell in VASP, with core levels (120 atoms): 368 s on 16 vCPUs (AMD EPYC).", "r²SCAN single point in VASP, and its Bader charges in critic2, 3 runs (120 atoms): 146 to 214 s each on 16 vCPUs (AMD EPYC).", "r²SCAN single points without a core hole and with each, in VASP, from a semilocal warm-up, 4 runs (120 atoms): 343 to 881 s each on 16 vCPUs (AMD EPYC, Intel Xeon).", "HSE06 single point without a core hole, in VASP, from a semilocal warm-up, 3 runs (120 atoms): 788 to 1,018 s each on 16 vCPUs (AMD EPYC).", "HSE06 single point with a core hole, in VASP, from a semilocal warm-up, 5 runs (120 atoms): 912 to 7,222 s each on 16 vCPUs (AMD EPYC, Intel Xeon).", "PBEsol single points without a core hole and with each, in VASP, from a semilocal warm-up, 4 runs (120 atoms): 160 to 636 s each on 16 vCPUs (AMD EPYC, Intel Xeon).", "PBEsol single point without a core hole, in VASP, from a semilocal warm-up (120 atoms): 90 s on 16 vCPUs (Intel Xeon)."]}